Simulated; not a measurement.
{"formula": "Cu3Au5", "space_group": "P4/mmm", "property": "Mössbauer parameters", "of": {"nucleus": "197Au"}, "method": {"name": "r²SCAN", "program": "dft", "known_error": "Those of linear gold(I) were 11 to 38% too small, and those of square-planar gold(III) up to 1.9 mm/s off, most of all where the measured one is near zero."}, "notes": ["Spin–orbit coupling is left out, which can move the gradients at and beside Au. In our tests it moved some heavy elements' by next to nothing, and Bi's in Bi₂Se₃ by over half."], "caution": "Some of these results are doubtful; see the notes after them.", "values": {"sites": {"Au1": {"isomer_shift_mm_per_s": null, "quadrupole_splitting_mm_per_s": 0.77, "Vzz_1e21_V_per_m2": 7.24, "asymmetry": 0, "Vzz_axis": "along c"}, "Au2": {"isomer_shift_mm_per_s": null, "quadrupole_splitting_mm_per_s": 0.46, "Vzz_1e21_V_per_m2": 4.32, "asymmetry": 0, "Vzz_axis": "along c"}, "Au3": {"isomer_shift_mm_per_s": null, "quadrupole_splitting_mm_per_s": 0.48, "Vzz_1e21_V_per_m2": 4.5, "asymmetry": 0, "Vzz_axis": "along c"}}}, "structure": {"cell": {"a": 2.848, "c": 15.102}, "sites": [["Cu", "1a", 0, 0, 0], ["Cu", "2h", 0.5, 0.5, 0.3808], ["Au", "1b", 0, 0, 0.5], ["Au", "2g", 0, 0, 0.2634], ["Au", "2h", 0.5, 0.5, 0.1176]], "relaxed_in": "r²SCAN", "starting_structure": "a calculated one from the Alexandria database"}, "ground_state": {"method": "r²SCAN", "program": "dft", "energy_above_hull_meV_per_atom": 0, "magnetic_order": "none"}, "notes_on_the_results": {"notes": ["The parameters are for atoms at rest. Velocities are for the γ ray of 77.3 keV. The splitting has the sign of eQVzz, for the ground level's tabulated quadrupole moment Q of +547 mb (Stone, IAEA, INDC(NDS)-0833, 2021). A site's number counts its element's sites in the structure's order.", "At Au1 the isomer shift comes out as +1.45 mm/s.", "At Au1, a coarser mesh of k-points changes the quadrupole splitting by 0.06 mm/s.", "At Au2 the isomer shift comes out as +0.59 mm/s.", "At Au3 the isomer shift comes out as +0.59 mm/s.", "By Löwdin's projections in the DFT code, Au1's d orbitals hold 9.76 electrons, and dxy + dx²−y² − (dxz + dyz)/2 − dz² is −0.02, with z along the axis of Vzz; Au2's d orbitals hold 9.77 electrons, and dxy + dx²−y² − (dxz + dyz)/2 − dz² is −0.01, with z along the axis of Vzz; Au3's d orbitals hold 9.77 electrons, and dxy + dx²−y² − (dxz + dyz)/2 − dz² is −0.01, with z along the axis of Vzz. These counts move charge from anions to cations, so they compare only between sites with like neighbours, and to about 0.03 electron. A positive imbalance makes Vzz more positive, but uneven p orbitals, which aren't counted, often outweigh it.", "The isomer shift is against a source in Pt, from the density at the nucleus by a straight line that is fitted to the measured shifts of 12 sites. It misses those by nearly a fifth of their range, so the shift isn't given as a value."]}, "run_times": {"this_property": ["r²SCAN single point with electric field gradients (8 atoms, 3,200 k-points): 99 s on 4 vCPUs (Intel Xeon).", "r²SCAN single point with electric field gradients on a coarser k-mesh as a check (8 atoms, 1,452 k-points): 32 s on 4 vCPUs (Intel Xeon).", "r²SCAN single point (8 atoms, 864 k-points): 29 s on 4 vCPUs (AMD EPYC).", "Together these used 11 vCPU-minutes."]}}